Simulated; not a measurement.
{"formula": "LaRh3BP", "space_group": "Cmcm", "property": "optical response and colour of a metal", "method": {"name": "r²SCAN", "program": "dft", "known_error": "In our tests on 21 metals, its reflectance near 633 nm missed the measured one by 4 percentage points in the median, but by 19 to 28 in copper, TiN and AuAl₂, and in an earlier test by 38 in VN."}, "notes": ["The spectrum is that of independent particles, without local fields or spin–orbit coupling. The free electrons' damping isn't calculated, but taken as 0.1 eV. The transitions between bands are smeared by 0.1 eV, and their lifetimes, which would smooth peaks and dips, are left out.", "A reflectance is a flat surface's at normal incidence, and the colour is that of its mirror reflection in daylight. They and ε are means over polarisations. The film is free-standing and has that mean ε, and the sunlight is AM1.5G. The sphere is far smaller than the wavelength, and a value for a range is a mean over photon energy.", "r²SCAN misplaces the f levels of La, so the transitions from or to them are unreliable.", "The lowest plasmon is taken as the first energy at which ε₁ rises through zero with an ε₂ under 2, or under 5 if that zero is sharp. The strongest peak of energy loss can lie far higher. Over 8 eV ε₁ often grazes zero, so the plasmon can be many eV wide, and another zero could have counted. Its energy hasn't been tested against measurement."], "structure": {"cell": {"a": 5.68, "b": 12.035, "c": 5.729}, "sites": [["La", "4c", 0, 0.241, 0.25], ["Rh", "4c", 0, 0.7025, 0.25], ["Rh", "8e", 0.2476, 0, 0], ["B", "4c", 0, 0.5309, 0.25], ["P", "4c", 0, 0.8915, 0.25]], "relaxed_in": "r²SCAN", "starting_structure": "a calculated one from the Alexandria database"}, "values": {"unscreened_plasma_energy_of_free_electrons_eV": 2.25, "least_unscreened_plasma_energy_over_polarisations_eV": 2.05, "polarisation_of_plasmon_and_onset": "along a", "lowest_plasmon_eV": 14.59, "interband_onset_eV": null, "reflectance_percent": {"450 nm": 45, "550 nm": 47, "633 nm": 48, "650 nm": 49}, "permittivity_at_633_nm": {"ε1": 6.4, "ε2": 18}, "interband_ε2": {"0.5 eV": 27, "0.75 eV": 33, "1 eV": 23, "1.25 eV": 22, "1.5 eV": 20, "2 eV": 18, "3 eV": 14, "5 eV": 9.0}, "colour_CIELAB": {"L*": 74, "a*": 0, "b*": 2, "C*": 3}, "sunlight_absorbed_by_an_opaque_piece_percent": 51, "daylight_through_a_10_nm_film_percent": 26, "width_of_hyperbolic_range_eV": 0.0, "absorption_of_a_small_sphere_in_water_um2_per_um3": {"400 to 700 nm": 13, "700 to 1350 nm": 4.9}, "mean_interband_ε2_from_800_to_2500_nm": 26}, "ground_state": {"method": "r²SCAN", "program": "dft", "energy_above_hull_meV_per_atom": 79, "magnetic_order": "none"}, "notes_on_the_results": {"notes": ["The free electrons' plasma energy is 2.25 eV (2.4 along a, 2.1 along b and 2.3 along c). The plasmon is given for light polarised along a, where the crystal conducts best. That polarisation's ε₁ first rises through zero at 0.38 eV, but with an ε₂ of 26 that is too damped to count as a plasmon. The lowest zero that is sharp, or has little loss, is the plasmon at 14.59 eV.", "Up to 8 eV, the mean ε₂ of the transitions between bands has a local peak of 35 at 0.7 eV. For light polarised along a, the ε₂ of the transitions between bands is already over 1 at 0.3 eV, the lowest energy that is looked at, so no onset is given. A clear window, in which it stays under 1 just above the plasmon, is looked for only where the plasmon lies under 5 eV.", "At 633 nm, depending on the polarisation, it reflects 49% along a, 51% along b and 44% along c, a contrast of 8 points by the unrounded values.", "The absorption of a small sphere of it in water has no strong, clear peak between 0.5 and 5 eV, but rises to 51 μm² per μm³ by 5 eV. The sphere's plasmon needs ε₁ near −3.5 and a small ε₂.", "From 4.48 eV to 6.41 eV, ε₁ is negative for one polarisation and positive for another, and that is the widest of several such stretches. But to count as hyperbolic it has to be larger in size than ε₂ in both, and no such range is 0.05 eV wide. Within that stretch it comes nearest at 5.92 eV, where ε is −1.1 + 7.2i along a, 0.88 + 6.0i along b and 0.47 + 7.4i along c."]}, "run_times": {"this_property": ["r²SCAN single point with independent-particle optics (12 atoms, 320 k-points, 80-point k-mesh for the optics, 184 bands, k·p interpolation between the k-points): 3.5 min on 4 vCPUs (Intel Xeon)."]}}